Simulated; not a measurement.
{"formula": "Ca6Pd3Ag", "space_group": "P2_1/m", "property": "plasma frequency and Fermi velocity", "method": {"name": "r²SCAN", "program": "The DFT code and BoltzTraP2 26.3.1", "known_error": "In our tests on 28 metals, its plasma frequencies missed the measured ones by 13% in the median and were mostly too high, most of all in the magnets Fe and FeSn, at 1.7 and 2.6 times the measured."}, "notes": ["BoltzTraP2 interpolated the bands from 5782 irreducible k-points. The sums over the Fermi surface are at 300 K, without spin–orbit coupling. The plasma frequency is Drude's, unscreened. All electrons are taken to have one mean free path λ, which isn't calculated. Correlations that make electrons heavier are left out."], "values": {"plasma_frequency_eV": 2.26, "rms_fermi_velocity_1e5_m_per_s": 3.16, "resistivity_times_mean_free_path_1e-16_ohm_m2": 33.2, "lowest_plasma_frequency_eV": 2.11, "highest_plasma_frequency_eV": 2.42, "resistivity_times_mean_free_path_along_best_axis_1e-16_ohm_m2": 30.8, "resistivity_times_mean_free_path_along_worst_axis_1e-16_ohm_m2": 36.9}, "structure": {"cell": {"a": 10.823, "b": 4.236, "c": 13.025, "beta": 110.7}, "sites": [["Ca", "2e", 0.018, 0.25, 0.3907], ["Ca", "2e", 0.0715, 0.25, 0.9098], ["Ca", "2e", 0.3848, 0.25, 0.5688], ["Ca", "2e", 0.6581, 0.25, 0.1952], ["Ca", "2e", 0.66, 0.25, 0.9052], ["Ca", "2e", 0.7605, 0.25, 0.6783], ["Pd", "2e", 0.1448, 0.25, 0.1586], ["Pd", "2e", 0.408, 0.25, 0.9692], ["Pd", "2e", 0.8051, 0.25, 0.4711], ["Ag", "2e", 0.4204, 0.25, 0.2875]], "relaxed_in": "r²SCAN", "starting_structure": "a calculated one from the Alexandria database"}, "ground_state": {"method": "r²SCAN", "program": "dft", "energy_above_hull_meV_per_atom": 81, "magnetic_order": "none"}, "notes_on_the_results": {"notes": ["The plasma frequency is 2.42 eV along b, 2.25 normal to the bc plane and 2.11 along c, with a root mean square of 2.26. On their own k-mesh, these sums have 0.55 states per eV and atom at the Fermi level.", "The resistivity times λ is 30.8 × 10⁻¹⁶ Ω m² along b, 32.6 at 6° from the normal to the bc plane and 36.9 at 6° from c, with a harmonic mean of 33.2."]}, "run_times": {"this_property": ["r²SCAN single point with band energies, 22 runs (20 atoms, 84 k-points): from 31 s (bands at 46 k-points) to 5.2 min (bands at 320 k-points) on 16 vCPUs (Intel Xeon), summing to 43 min.", "BoltzTraP2, band interpolation and Boltzmann transport, 5 runs (20 atoms): from 3 s (8 bands, 46 irreducible k-points) to 23 s (12 bands, 2,060 irreducible k-points) on 4 vCPUs (AMD EPYC), summing to 41 s.", "BoltzTraP2, band interpolation and Boltzmann transport (20 atoms, 11 bands, 5,782 irreducible k-points): 91 s on 32 vCPUs (AMD EPYC).", "Together these used 12 vCPU-hours."]}}